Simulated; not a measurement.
{"formula": "K3Cd4F12", "space_group": "Im-3", "property": "relaxed structure and formation energy", "method": {"name": "r²SCAN", "program": "dft", "known_error": "On oxides and halides in our tests, it missed measured formation enthalpies by 0.07 eV per atom and volumes by 1% on average. Its competing phases and elements may have used any of our builds. Put on one zero, their energies agreed within 0.13 meV per atom in nine of ten, but about one magnetic run in fifty ended in another state."}, "notes": ["A learned potential took the relaxation's first steps, and DFT finished it. No distortion of lower symmetry was looked for, except any that an order of spins or orbitals brings, so the crystal may be unstable against one.", "The hull is built from a list of measured and predicted phases of these elements, in the same method. Most of those were relaxed by a learned potential and then loosely by DFT, which in a few left the potential's cell as it was.", "The states at the Fermi level are averaged over about 0.1 eV.", "The formation energy is relative to bcc K, hcp Cd and F₂ molecules.", "Our list of phases has no other structure of this formula, so none was compared."], "caution": "Some of these results are doubtful; see the notes after them.", "values": {"formation_energy_eV_per_atom": -2.521, "energy_above_hull_meV_per_atom": 16, "cohesive_energy_eV_per_atom": 3.44, "band_gap_eV": 0.0, "states_at_fermi_level_per_eV_per_atom": 0.33, "unenhanced_sommerfeld_coefficient_mJ_per_K2_per_mol_of_atoms": 0.78, "density_g_per_cm3": 4.12, "volume_Å3_per_atom": 16.86, "magnetic_order": "none", "dimensions_of_bonding": 3, "is_polar": false, "nearest_neighbours_Å": {"Cd–F": 2.18, "K–F": 2.73}, "neighbours": {"K": "12 F (4 at 2.73, 4 at 2.93 and 4 at 3.37 Å) [distorted KF₁₂ cuboctahedron]", "Cd": "6 F at 2.18 Å [CdF₆ octahedron, angles 85 to 95°]", "F": "2 Cd at 2.18 Å (162° apart) and 3 K (1 at 2.73, 1 at 2.93 and 1 at 3.37 Å)"}, "shortest_distances_of_other_pairs_Å": {"K–Cd": 3.73}, "lowest_mixture_of_other_formulas": [{"formula": "KCdF3", "space_group": "Pnma", "share_of_atoms": 0.658, "formation_energy_eV_per_atom": -2.707, "structure_is_from": "the Materials Project"}, {"formula": "CdF2", "space_group": "Fm-3m", "share_of_atoms": 0.237, "formation_energy_eV_per_atom": -2.495, "structure_is_from": "the Materials Project"}, {"formula": "KF3", "space_group": "Pnma", "share_of_atoms": 0.105, "formation_energy_eV_per_atom": -1.571, "structure_is_by_analogy": true}], "energy_above_that_mixture_meV_per_atom": 16}, "structure": {"cell": {"a": 8.621}, "sites": [["K", "6b", 0, 0.5, 0.5], ["Cd", "8c", 0.25, 0.25, 0.25], ["F", "24g", 0, 0.2346, 0.2872]], "relaxed_in": "r²SCAN", "before_relaxation": {"source": "a calculated one from the Alexandria database", "space_group": "Im-3", "cell": {"a": 8.779}, "sites": [["K", "6b", 0, 0.5, 0.5], ["Cd", "8c", 0.25, 0.25, 0.25], ["F", "24g", 0, 0.2317, 0.2888]]}}, "notes_on_the_results": {"notes": ["Through its 6 F, Cd shares corners with 6 Cd (Cd–F–Cd 162°). That count leaves out K.", "The relaxed crystal is itself among the listed phases, one from Alexandria.", "No lower state came from starting with parallel spins.", "By the formula's charges, its anions' p bands have holes, which r²SCAN tends to spread too far. A real crystal would probably trap those, on single anions or between two, and so have a gap."]}, "run_times": {"relaxation_and_ground_state": ["The learned potential PET-MAD, first guess at the structure, which DFT may not use (19 atoms): 12 s on 4 vCPUs (AMD EPYC).", "r²SCAN single point, 5 runs (19 atoms): from 12 s (4×4×4 k-mesh, light settings) to 27 s (256 k-points) on 4 vCPUs (Intel Xeon), summing to 95 s.", "r²SCAN relaxation (19 atoms, 5×5×5 k-mesh, 4 steps): 8 s on 16 vCPUs (AMD EPYC).", "r²SCAN single point with band energies (19 atoms, 6×6×6 k-mesh, bands at 59 k-points): 9 s on 16 vCPUs (AMD EPYC).", "Together these used 12 vCPU-minutes."]}}